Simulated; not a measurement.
{"formula": "V2CoRh", "space_group": "P4/mmm", "property": "magnetic moments under pressure", "method": {"name": "r²SCAN, from cells of slightly less and more volume with the shape and atoms relaxed, at 0 K", "program": "dft", "known_error": "In our tests of r²SCAN on three strongly magnetic metals, the net moment's fall with pressure was within 12% of the measured one in two of them, but three times too small in YFe₂, and in 29 crystals whose d ln m/d ln V was 1 or more, another meta-GGA found no magnetic order in half, and typically differed by a factor of two in the rest."}, "notes": ["The remaining notes are on the crystal's structure and ground state.", "r²SCAN puts the magnetic metals Cr, Fe and Co too low in energy beside many of their compounds, so one that has been made can seem unstable, most of all where that element is among its competing phases.", "r²SCAN can give a metal moments that are too large, or that the real one lacks, and can choose the wrong order."], "structure": {"cell": {"a": 3.774, "c": 3.535}, "sites": [["V", "2e", 0, 0.5, 0.5], ["Co", "1a", 0, 0, 0], ["Rh", "1c", 0.5, 0.5, 0]], "relaxed_in": "r²SCAN", "starting_structure": "a calculated one from the Alexandria database"}, "values": {"log_moment_slope_with_log_volume": 3.29, "hydrostatic_bulk_modulus_GPa": 220}, "ground_state": {"method": "r²SCAN", "program": "dft", "energy_above_hull_meV_per_atom": 87, "magnetic_order": "antiferromagnetic"}, "notes_on_the_results": {"notes": ["With 2% less and more volume (steps of 0.02 in ln V), and the shape and atoms relaxed, in the same magnetic order, the pressure changes by +4.58 and −4.21 GPa, which is a bulk modulus of 220 GPa. Each 1% of volume changes a by 0.40% and c by 0.19%.", "The integral of the spin density's size, which is 0.40 μB per atom, changes by −6.96% when squeezed and by +6.22% when stretched, so d ln m/d ln V is 3.29."]}, "run_times": {"this_property": ["r²SCAN relaxation in a fixed cell, 5 runs (8 atoms, 810 k-points, spin-polarised, 1 step): 7 to 16 s each on 16 vCPUs, summing to 54 s."]}}